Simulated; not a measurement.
{"formula": "C14H20BClFeOSn", "space_group": "P-1", "property": "Mössbauer parameters", "of": {"nucleus": "57Fe"}, "method": {"name": "r²SCAN+rVV10", "program": "dft", "known_error": "In our tests its isomer shifts missed 37 measured ones by 0.07 mm/s on average, and its splittings were typically a quarter off, but far more in FeSi, FeP and FeSe and where d orbitals are nearly degenerate."}, "notes": ["The parameters are for atoms at rest. Velocities are for the γ ray of 14.41 keV. The splitting has the sign of eQVzz, for the excited level's tabulated quadrupole moment Q of +160 mb (Stone, IAEA, INDC(NDS)-0833, 2021).", "The isomer shift is against α-iron, at room temperature, from the density at the nucleus by a straight line that is fitted to the measured shifts of 37 sites.", "Spin–orbit coupling is left out, which can move the gradients at and beside Sn. In our tests it moved some heavy elements' by next to nothing, and Bi's in Bi₂Se₃ by over half.", "The remaining notes are on the crystal's structure and ground state.", "In a crystal of molecules, the gap in r²SCAN+rVV10 was typically 35 to 45% narrower than by G₀W₀ in our tests."], "structure": {"cell": {"a": 6.813, "b": 7.466, "c": 15.124, "alpha": 86.93, "beta": 83.16, "gamma": 79.94}, "sites": [["Fe", "2i", 0.0036, 0.2307, 0.1365], ["Sn", "2i", 0.1459, 0.3521, 0.3464], ["H", "2i", 0.0024, 0.8371, 0.513], ["H", "2i", 0.0689, 0.9201, 0.612], ["H", "2i", 0.0552, 0.5928, 0.1408], ["H", "2i", 0.078, 0.0853, 0.9337], ["H", "2i", 0.1098, 0.0601, 0.7552], ["H", "2i", 0.1679, 0.4158, 0.9871], ["H", "2i", 0.2041, 0.7125, 0.566], ["H", "2i", 0.2357, 0.7585, 1.0032], ["H", "2i", 0.2875, 0.7164, 0.715], ["H", "2i", 0.2921, 0.7991, 0.3879], ["H", "2i", 0.3236, 0.4607, 0.4791], ["H", "2i", 0.3445, 0.0746, 0.0271], ["H", "2i", 0.338, 0.7039, 0.2226], ["H", "2i", 0.3662, 0.5327, 0.8677], ["H", "2i", 0.3562, 0.9722, 0.4494], ["H", "2i", 0.4146, 0.2602, 0.7759], ["H", "2i", 0.478, 0.4877, 0.377], ["H", "2i", 0.4678, 0.7864, 0.125], ["H", "2i", 0.4791, 0.2682, 0.4292], ["H", "2i", 0.4547, 0.1599, 0.6236], ["B", "2i", 0.3611, 0.9932, 0.2282], ["C", "2i", 0.0578, 0.7987, 0.5772], ["C", "2i", 0.1357, 0.4549, 0.1343], ["C", "2i", 0.1445, 0.9663, 0.8964], ["C", "2i", 0.162, 0.9526, 0.8019], ["C", "2i", 0.1937, 0.3328, 0.2062], ["C", "2i", 0.1952, 0.3606, 0.0529], ["C", "2i", 0.2275, 0.7935, 0.9333], ["C", "2i", 0.2555, 0.7713, 0.7808], ["C", "2i", 0.288, 0.1801, 0.0744], ["C", "2i", 0.2899, 0.1606, 0.1691], ["C", "2i", 0.2957, 0.6733, 0.8618], ["C", "2i", 0.3864, 0.3992, 0.416], ["C", "2i", 0.3874, 0.9027, 0.3864], ["C", "2i", 0.4437, 0.7951, 0.1974], ["O", "2i", 0.3412, 0.0364, 0.3171], ["Cl", "2i", 0.0628, 0.3415, 0.6453]], "relaxed_in": "r²SCAN+rVV10", "starting_structure": "a measured one from the Crystallography Open Database"}, "values": {"sites": {"Fe": {"isomer_shift_mm_per_s": 0.41, "quadrupole_splitting_mm_per_s": 1.82, "Vzz_1e21_V_per_m2": 10.9, "asymmetry": 0.14, "Vzz_axis": "at 36° to its shortest bond (to C)"}}}, "ground_state": {"method": "r²SCAN+rVV10", "program": "dft", "energy_above_hull_meV_per_atom": 173, "magnetic_order": "none"}, "notes_on_the_results": {"notes": ["By Löwdin's projections, Fe's d orbitals hold 6.87 electrons, and dxy + dx²−y² − (dxz + dyz)/2 − dz² is +0.61, with z along the axis of Vzz. These counts move charge from anions to cations, so they compare only between sites with like neighbours, and to about 0.03 electron. A positive imbalance makes Vzz more positive, but uneven p orbitals, which aren't counted, often outweigh it."]}, "run_times": {"this_property": ["r²SCAN+rVV10 single point with electric field gradients (78 atoms, 60 k-points): 31 s on 16 vCPUs (AMD EPYC).", "r²SCAN+rVV10 single point (78 atoms, 60 k-points): 40 s on 16 vCPUs (AMD EPYC).", "Together these used 19 vCPU-minutes."]}}